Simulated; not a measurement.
{"formula": "FeRh2Ir", "space_group": "I-4m2", "property": "magnetocrystalline anisotropy and orbital moments", "method": {"name": "r²SCAN with spin–orbit coupling, in the projected form, by second variation, summed by tetrahedra, without the spins' canting", "program": "dft", "known_error": "On 20 ferromagnetic metals in our tests, given their measured structures and orders, it had the measured easy direction for 16 and the anisotropy constant within a factor of two for 10, but another order can reverse its sign. r²SCAN has no unique form for spins that can tilt. On 60 random magnets with small cells, in the DFT code but with smearing, older PAW data and coarser k-meshes, the spin–orbit part in its multicollinear form, which we trust less, differed from the projected form's by a median of 21%, and had the other sign for 6."}, "notes": ["These values belong to the calculated collinear order, which may well not be the real one, and another order would have others.", "With so heavy an element, second variation can be a third off a self-consistent result.", "The anisotropy is for 0 K, and includes the dipolar energy. We haven't tested the orbital moments against measurements.", "An element's sites are numbered as they come in the structure.", "The remaining notes are on the crystal's structure and ground state.", "r²SCAN puts the magnetic metals Cr, Fe and Co too low in energy beside many of their compounds, so one that has been made can seem unstable, most of all where that element is among its competing phases.", "r²SCAN can give a metal moments that are too large, or that the real one lacks, and can choose the wrong order."], "caution": "The crystal's structure or ground state is in some doubt; see the notes after the results.", "structure": {"cell": {"a": 3.799, "c": 7.507}, "sites": [["Fe", "2a", 0, 0, 0], ["Rh", "2b", 0, 0, 0.5], ["Rh", "2c", 0, 0.5, 0.25], ["Ir", "2d", 0, 0.5, 0.75]], "relaxed_in": "r²SCAN", "starting_structure": "a calculated one from the Alexandria database"}, "values": {"anisotropy_constant_MJ_per_m3": 0.2, "anisotropy_energy_meV_per_magnetic_atom": 0.068, "easy_axis": "[1 0 0.35]", "hard_axis": "[1 0 −0.72]", "direction_is_clear_of_the_k_point_error": true, "orbital_moments_μB": {"spins along [1 0 0.35]": {"Fe": 0.073, "Rh1": 0.004, "Rh2": 0.008, "Ir": -0.028}, "spins along b": {"Fe": 0.078, "Rh1": 0.009, "Rh2": 0.005, "Ir": -0.015}}}, "ground_state": {"method": "r²SCAN", "program": "dft", "energy_above_hull_meV_per_atom": 35, "magnetic_order": "antiferromagnetic"}, "notes_on_the_results": {"notes": ["In the calculated order, spins are opposed in 1/4 of the Fe–Fe pairs at 3.80 Å and in 1/4 at 4.62 Å. The real crystal's pattern can be another.", "Spin–orbit coupling is added to the collinear state by second variation. In r²SCAN the spin moments within atomic spheres are Fe ±3.26; Rh1 ±0.22 and ±0.02; Rh2 ±0.24 and ±0.08; Ir ±0.17 and ±0.06 μB.", "The easiest direction is [1 0 0.35]. Spins along b cost 0.068 meV per magnetic atom more, and along [1 0 −0.72], the hardest, 1.520. The barrier between the first two is K = 0.20 MJ/m³, to within about 0.06 from the k-points and how they are summed. The order has less symmetry than the crystal, and this is for the domain whose spins are reversed by the shortest step along [311] and kept by that along [1 3 −1].", "In meV per magnetic atom, the energy along b less that along [1 0 0.35] is made of +0.179 from spin–orbit coupling in second variation with smearing, −0.035 from removing the smearing and −0.076 from the dipolar fields between the atoms (without a sample's shape). Half the change in each element's spin–orbit energy is Fe −0.102, Rh −0.127, Ir +0.389. That splits what two elements cause together equally between them, and would add up to the first part if second order were exact.", "Orbital moments are means over a site's atoms, projected on orthogonalised (Löwdin) atomic orbitals, in second variation, and positive where parallel to the atom's spin.", "The dipolar part is summed over the spin density of the run without spin–orbit coupling. It leaves out each atom's field on itself, taking an atom to be all the points that lie nearest to it.", "In its projected form, r²SCAN sees the spin density only along the direction that is being tested, so a tilt of the spins away from that direction has no exchange field. Symmetry lets the spins cant when they lie along some of these directions. The projected form leaves out the energy of that canting, which can exceed the whole anisotropy, and reverse its sign.", "The finest k-mesh has 6,075 points. The directions' energies are summed on it by tetrahedra, which have no smearing but converge more slowly with the k-mesh. The density, the spin and orbital moments and the elements' shares have a Gaussian smearing of 0.1 eV. The PAW data and the cutoff, of 627 eV, are the defaults of the DFT code.", "The remaining notes are on the crystal's structure and ground state.", "A non-collinear magnetic order, of which none was calculated, is likely to be lower."]}, "run_times": {"this_property": ["r²SCAN single point (16 atoms, 225 k-points, spin-polarised): 28 s on 16 vCPUs (Intel Xeon).", "NumPy and SciPy, dipolar sum over the spin density: 3 s on 16 vCPUs (Intel Xeon).", "r²SCAN single point with force-theorem magnetic anisotropy, continued from the converged state, 2 runs (16 atoms, 225 k-points, spin-polarised): 11 min (1,800-point k-mesh for the non-self-consistent bands) and 36 min (6,075-point k-mesh for the non-self-consistent bands) on 16 vCPUs (Intel Xeon).", "Together these used 13 vCPU-hours."]}}